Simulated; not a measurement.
{"formula": "Ac3AgHg2", "space_group": "Cmmm", "property": "Bader charges", "method": {"name": "r²SCAN, with Bader's analysis of the density", "program": "our DFT code", "known_error": "In our tests on over 100 crystals, our DFT code's and VASP's mean charges of an element differed by 0.01 e in the median, and by about 0.3 e at most, in perchlorates, where our DFT code's match a calculation with all the electrons."}, "notes": ["A Bader charge is not an oxidation state: in a salt it's usually smaller, and in an alloy it also counts how the atoms share the space.", "Our own script averages the atoms' charges, and gives any maximum of the density on a bond between two like atoms of a non-metal or metalloid to those atoms.", "Electrons between the atoms, as in an electride, count as an atom's unless the density has a maximum there.", "The values leave out spin–orbit coupling."], "values": {"mean_charges_e": {"Ac": 1.44, "Ag": -1.4, "Hg": -1.46}, "mean_basin_volumes_Å3": {"Ac": 29.2, "Ag": 33.2, "Hg": 36.0}}, "structure": {"cell": {"a": 5.67, "b": 16.957, "c": 4.012}, "sites": [["Ac", "2a", 0, 0, 0], ["Ac", "4i", 0, 0.3365, 0], ["Ag", "2c", 0.5, 0, 0.5], ["Hg", "4j", 0, 0.1683, 0.5]], "relaxed_in": "r²SCAN", "starting_structure": "a calculated one from the Alexandria database"}, "ground_state": {"method": "r²SCAN", "program": "our DFT code", "energy_above_hull_meV_per_atom": 0, "magnetic_order": "none"}, "run_times": {"this_property": ["Our DFT code, r²SCAN single point with Bader charges (6 atoms, 432 k-points): 69 s on 4 vCPUs (Intel Xeon)."]}}